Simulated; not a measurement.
{"material": "amorphous Al₆₇P₂₅Si₈ oxide", "family": "silicate glasses and oxynitrides", "design": {"base": "Al", "second": "P", "second_percent": 25, "third": "Si", "third_percent": 8, "fourth": null, "fourth_percent": 0, "nitrogen": 0}, "nominal_atomic_percent": {"Al": 24.01, "O": 64.16, "P": 8.96, "Si": 2.87}, "method": "One cell of this glass, which learned potentials quenched from the melt and DFT then relaxed. One cell's values scatter about the glass's. Springs kept the hot anions from pairing. So fast a quench leaves more disorder than a real glass has, and the composition may really crystallise or unmix. VASP then calculated the cells in r²SCAN+rVV10 at one k-point, without spin. A cell counts as relaxed if no force is over 0.15 eV/Å. A learned potential proposes how the ions follow a strain or a field, and directions in which it slides are pinned. That can leave one cell's modulus a fifth too high. The moduli are Voigt's averages, an upper bound. Neighbours are counted within 1.32 times the cation's usual distance to its three nearest anions, and their means are over the cations. The mean bond length averages each kind of bond's median. The formation energy is from the elements' crystals and molecules, whose runs had their own cutoff and k-meshes, with no correction. The electrons' responses are plain r²SCAN's. The spectrum is of independent electrons on a finer mesh, with the empty bands raised by HSE06's shift. Tauc's line is fitted where α is 30,000 to 200,000 per cm, and no gap is given where it ends well below the cells' lowest transitions. The index is at 633 nm, from ε∞ in a finite field, with that spectrum's dispersion.", "check_against_measurements": {"summary": "Against measurements on dense films and bulk glasses of oxides and oxynitrides, this method's mean error, and its root-mean-square error in a change, were: density 1% low and 5% (45 cases); Young's modulus 18% low and 21% (29 cases); index 1% high and 3% (34 cases); dielectric constant κ 3% low and 37% (76 cases); Tauc gap 13% low and 23% (31 cases, and 1 with no value). Over amorphous materials of all sorts, they were 1% high and 2% for 50 bond lengths, and 1% high and 13% for 53 coordination numbers. No formation energy or thermal conductivity was compared.", "properties": {"density": {"bar": "met", "least_change_taken_as_resolved": "12%"}, "Young's modulus": {"bar": "missed, with an error in a change of 21% (23% among films), against a bar of 11% and 64% for predicting no change", "least_change_taken_as_resolved": "26%"}, "refractive index": {"bar": "missed, with an error in a change of 4.1% among films, against a bar of 3.5% and 19% for predicting no change", "least_change_taken_as_resolved": "7%"}, "dielectric constant κ": {"bar": "missed, with an error in a change of 37% (45% among films), against a bar of 15% and 90% for predicting no change", "least_change_taken_as_resolved": "45%"}, "Tauc gap": {"bar": "missed, with an error in a change of 23%, against a bar of 9% and 39% for predicting no change", "least_change_taken_as_resolved": "26%"}, "mean bond length": {"bar": "missed, with an error in a change of 2.7% among films, against a bar of 2% and 22% for predicting no change", "least_change_taken_as_resolved": "4%"}, "mean coordination number": {"bar": "missed, with an error in a change of 13% (15% among films), against a bar of 10% and 69% for predicting no change", "least_change_taken_as_resolved": "17%"}}}, "atoms_in_the_cell": {"Al": 23, "O": 63, "P": 9, "Si": 3}, "density_g_per_cm3": 2.799, "youngs_modulus_gpa": 96.589, "mean_coordination": 4.286, "mean_bond_length_angstrom": 1.721, "formation_energy_ev_per_atom": -2.942, "bulk_modulus_gpa": 71.537, "shear_modulus_gpa": 37.879, "failures": [], "structure_from_the_learned_potential": {"cubic_cell_side_angstrom": 10.56, "positions_angstrom": {"Al": [[10.517, 1.727, 6.788], [9.254, 5.435, 8.857], [5.887, 1.886, 8.468], [10.256, 1.608, 10.055], [6.702, 5.85, 4.985], [8.092, 10.42, 9.206], [3.359, 1.814, 3.597], [8.265, 2.713, 7.905], [4.756, 7.279, 0.817], [5.078, 0.107, 1.517], [0.895, 9.77, 10.032], [7.574, 2.317, 5.402], [7.872, 7.578, 0.25], [4.91, 9.845, 6.879], [0.53, 7.503, 7.467], [4.282, 10.088, 9.682], [9.949, 5.922, 5.693], [6.505, 5.093, 1.441], [1.726, 3.959, 2.631], [0.922, 8.381, 4.323], [3.754, 5.927, 6.623], [2.748, 1.988, 0.347], [6.108, 5.009, 8.05]], "O": [[5.482, 3.482, 9.076], [0.564, 4.866, 4.936], [9.946, 8.903, 7.368], [9.732, 10.45, 9.812], [8.363, 8.997, 5.323], [4.542, 3.122, 3.926], [2.856, 4.544, 6.034], [6.783, 0.54, 1.465], [9.888, 2.128, 8.439], [9.284, 0.156, 2.357], [2.822, 5.273, 2.932], [7.941, 10.314, 7.442], [6.666, 2.304, 6.948], [6.257, 3.345, 2.072], [7.072, 9.453, 3.316], [4.933, 9.137, 0.493], [5.617, 5.536, 6.402], [6.331, 7.572, 4.68], [7.862, 4.428, 8.277], [4.197, 0.472, 2.904], [4.167, 5.296, 8.353], [4.194, 0.976, 0.15], [1.875, 3.06, 4.203], [5.888, 5.323, 3.318], [1.509, 9.95, 4.775], [3.157, 1.181, 5.289], [0.624, 9.432, 1.215], [1.401, 0.56, 7.015], [5.203, 8.535, 8.062], [6.842, 3.706, 4.635], [6.018, 9.894, 5.554], [3.27, 9.571, 6.468], [4.949, 5.146, 0.443], [0.166, 4.369, 1.935], [2.519, 2.485, 2.013], [0.859, 8.02, 9.249], [9.033, 2.713, 6.253], [1.36, 1.051, 10.28], [0.433, 7.399, 5.654], [7.434, 1.505, 9.244], [3.653, 6.712, 4.915], [9.738, 0.349, 5.867], [7.446, 7.671, 7.195], [9.509, 2.516, 0.797], [1.968, 7.55, 3.268], [10.094, 8.575, 3.297], [2.966, 3.496, 10.062], [4.252, 7.258, 2.499], [7.207, 8.831, 9.527], [2.694, 9.441, 9.352], [4.925, 0.442, 8.241], [8.394, 5.825, 5.098], [8.777, 8.638, 1.23], [8.88, 6.795, 9.751], [3.359, 7.081, 10.266], [7.599, 1.31, 4.016], [2.463, 7.141, 7.614], [10.147, 4.462, 10.052], [1.075, 3.039, 6.593], [6.545, 6.883, 1.128], [8.312, 4.747, 1.222], [10.231, 5.924, 7.481], [6.266, 6.549, 9.074]], "P": [[1.607, 3.901, 5.499], [6.588, 7.858, 8.365], [3.206, 6.682, 3.442], [9.036, 9.757, 6.531], [2.309, 0.068, 5.89], [9.884, 9.309, 1.998], [6.89, 8.938, 4.746], [9.641, 4.059, 0.884], [5.824, 3.746, 3.471]], "Si": [[4.219, 4.406, 9.728], [2.502, 7.773, 9.143], [7.684, 0.359, 2.762]]}}, "structure_relaxed_by_dft": {"cubic_cell_side_angstrom": 10.572, "positions_angstrom": {"Al": [[10.533, 1.731, 6.791], [9.254, 5.452, 8.862], [5.899, 1.888, 8.466], [10.266, 1.599, 10.059], [6.712, 5.841, 4.989], [8.096, 10.428, 9.222], [3.352, 1.823, 3.597], [8.281, 2.718, 7.907], [4.763, 7.3, 0.825], [5.065, 0.107, 1.522], [0.893, 9.777, 10.051], [7.59, 2.336, 5.4], [7.879, 7.591, 0.257], [4.917, 9.852, 6.894], [0.532, 7.511, 7.476], [4.294, 10.093, 9.688], [9.964, 5.926, 5.702], [6.513, 5.093, 1.433], [1.729, 3.967, 2.631], [0.921, 8.395, 4.336], [3.761, 5.93, 6.624], [2.748, 1.986, 0.342], [6.11, 5.02, 8.057]], "O": [[5.483, 3.484, 9.057], [0.569, 4.866, 4.957], [9.971, 8.913, 7.365], [9.739, 10.457, 9.826], [8.375, 9.015, 5.341], [4.546, 3.124, 3.919], [2.862, 4.548, 6.038], [6.772, 0.537, 1.472], [9.897, 2.118, 8.443], [9.285, 0.152, 2.354], [2.815, 5.288, 2.944], [7.964, 10.321, 7.461], [6.689, 2.295, 6.949], [6.272, 3.349, 2.08], [7.088, 9.469, 3.335], [4.936, 9.149, 0.5], [5.624, 5.548, 6.408], [6.374, 7.564, 4.668], [7.867, 4.437, 8.283], [4.175, 0.473, 2.903], [4.167, 5.306, 8.357], [4.19, 0.968, 0.147], [1.887, 3.071, 4.204], [5.887, 5.327, 3.319], [1.512, 9.961, 4.791], [3.153, 1.187, 5.296], [0.616, 9.446, 1.222], [1.404, 0.561, 7.024], [5.204, 8.551, 8.088], [6.827, 3.719, 4.649], [6.022, 9.873, 5.569], [3.276, 9.593, 6.48], [4.965, 5.13, 0.43], [0.171, 4.37, 1.922], [2.52, 2.497, 2.006], [0.862, 8.026, 9.261], [9.051, 2.728, 6.252], [1.356, 1.047, 10.294], [0.434, 7.403, 5.662], [7.441, 1.505, 9.251], [3.665, 6.712, 4.917], [9.748, 0.354, 5.88], [7.442, 7.696, 7.209], [9.523, 2.525, 0.779], [1.978, 7.568, 3.287], [10.111, 8.599, 3.31], [2.967, 3.491, 10.063], [4.254, 7.26, 2.504], [7.208, 8.842, 9.543], [2.699, 9.447, 9.373], [4.937, 0.442, 8.249], [8.407, 5.821, 5.111], [8.793, 8.629, 1.247], [8.874, 6.812, 9.752], [3.37, 7.086, 10.282], [7.608, 1.324, 4.019], [2.466, 7.147, 7.62], [10.15, 4.483, 10.057], [1.09, 3.031, 6.59], [6.547, 6.886, 1.121], [8.324, 4.745, 1.222], [10.237, 5.932, 7.49], [6.263, 6.558, 9.078]], "P": [[1.618, 3.903, 5.505], [6.59, 7.868, 8.381], [3.209, 6.693, 3.45], [9.054, 9.771, 6.544], [2.312, 0.073, 5.9], [9.893, 9.318, 2.007], [6.908, 8.936, 4.757], [9.653, 4.066, 0.877], [5.824, 3.752, 3.472]], "Si": [[4.221, 4.405, 9.727], [2.508, 7.779, 9.156], [7.684, 0.365, 2.766]]}}, "run_times": ["melt and quench on the learned potential PET-MAD-S 1.6 (with VASP's single points, to correct its pressure), 6 runs (98 to 103 atoms): 5,838 to 14,117 s each on 4 vCPUs (AMD EPYC).", "r²SCAN+rVV10 relaxation in VASP, 6 runs (98 to 103 atoms): 245 to 427 s each on 16 vCPUs (AMD EPYC, Intel Xeon).", "r²SCAN response to a field in VASP, 4 runs (98 to 103 atoms): 1,144 to 2,080 s each on 16 vCPUs (AMD EPYC).", "r²SCAN+rVV10 force constants in VASP, 4 runs (98 to 103 atoms): 363 to 634 s each on 16 vCPUs (AMD EPYC, Intel Xeon).", "r²SCAN+rVV10 elastic constants in VASP, 6 runs (98 to 103 atoms): 740 to 1,121 s each on 16 vCPUs (AMD EPYC).", "HSE06 levels in VASP, 4 runs (98 to 103 atoms): 85 to 112 s each on 16 vCPUs (AMD EPYC, Intel Xeon).", "r²SCAN optical spectrum in VASP, 4 runs (98 to 103 atoms): 287 to 787 s each on 16 vCPUs (AMD EPYC, Intel Xeon).", "r²SCAN response to a field in VASP (again, by damped steps, as the Born charges had missed their sum rule) (98 atoms): 1,720 s on 16 vCPUs (AMD EPYC)."]}